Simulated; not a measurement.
{"formula": "WMnPd14", "space_group": "P4/mmm", "property": "Bader charges", "method": {"name": "r²SCAN, with Bader's analysis of the density", "program": "our DFT code", "known_error": "In our tests on over 100 crystals, our DFT code's and VASP's mean charges of an element differed by 0.01 e in the median, and by about 0.3 e at most, in perchlorates, where our DFT code's match a calculation with all the electrons."}, "notes": ["Sites are numbered by element in the order of the structure's list, and are given only where an element's atoms differ by 0.05 e or more.", "A Bader charge is not an oxidation state: in a salt it's usually smaller, and in an alloy it also counts how the atoms share the space.", "Our own script averages the atoms' charges, and gives any maximum of the density on a bond between two like atoms of a non-metal or metalloid to those atoms.", "Electrons between the atoms, as in an electride, count as an atom's unless the density has a maximum there.", "The values leave out spin–orbit coupling.", "The remaining notes are on the crystal's structure and ground state.", "r²SCAN can give a metal moments that are too large, or that the real one lacks, and can choose the wrong order."], "structure": {"cell": {"a": 5.545, "c": 7.744}, "sites": [["W", "1a", 0, 0, 0], ["Mn", "1c", 0.5, 0.5, 0], ["Pd", "1b", 0, 0, 0.5], ["Pd", "1d", 0.5, 0.5, 0.5], ["Pd", "2e", 0, 0.5, 0.5], ["Pd", "2f", 0, 0.5, 0], ["Pd", "8r", 0.2476, 0.2476, 0.2418]], "relaxed_in": "r²SCAN", "starting_structure": "a calculated one from the Alexandria database"}, "values": {"mean_charges_e": {"W": 1.22, "Mn": 0.99, "Pd": -0.16}, "charges_of_unlike_sites_e": {"Pd1": -0.01, "Pd2": -0.1, "Pd3": -0.06, "Pd4": -0.26, "Pd5": -0.18}, "mean_basin_volumes_Å3": {"W": 13.6, "Mn": 10.5, "Pd": 15.3}}, "ground_state": {"method": "r²SCAN", "program": "our DFT code", "energy_above_hull_meV_per_atom": 24, "magnetic_order": "ferromagnetic"}, "run_times": {"this_property": ["Our DFT code, r²SCAN single point with Bader charges (16 atoms, 864 k-points, spin-polarised): 74 s on 16 vCPUs (AMD EPYC)."]}}